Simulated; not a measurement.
{"formula": "SrPd4Zn6", "space_group": "P-6m2", "property": "electric field gradients and quadrupole couplings", "method": {"name": "r²SCAN", "program": "our DFT code", "known_error": "In our tests on 74 crystals, 83 quadrupole couplings of various elements lay typically 10% from the measured ones, and within 25% four times in five, though small ones can be far off."}, "notes": ["The gradients are for atoms at rest. Vzz is the tensor's principal value of largest size. A coupling is the size of eQVzz/h, for the isotope's tabulated quadrupole moment Q (Stone, IAEA, INDC(NDS)-0833, 2021). A site's number counts its element's sites in the structure's order."], "caution": "Some of these results are doubtful; see the notes after them.", "values": {"sites": {"Sr": {"Vzz_1e21_V_per_m2": -3.83, "asymmetry": 0.0, "isotope": "87Sr", "quadrupole_coupling_size_MHz": 28.2, "highest_NQR_line_MHz": 4.7}, "Pd1": {"Vzz_1e21_V_per_m2": null}, "Pd2": {"Vzz_1e21_V_per_m2": 2.24, "asymmetry": 0.98, "isotope": "105Pd", "quadrupole_coupling_size_MHz": 35.7, "highest_NQR_line_MHz": 9.49}, "Zn1": {"Vzz_1e21_V_per_m2": -1.23, "asymmetry": 0.15, "Vzz_axis": "along c", "isotope": "67Zn", "quadrupole_coupling_size_MHz": 3.62, "highest_NQR_line_MHz": 1.08}, "Zn2": {"Vzz_1e21_V_per_m2": 1.8, "asymmetry": 0.62, "Vzz_axis": "along c", "isotope": "67Zn", "quadrupole_coupling_size_MHz": 5.3, "highest_NQR_line_MHz": 1.49}}}, "structure": {"cell": {"a": 7.234, "c": 4.116}, "sites": [["Sr", "1a", 0, 0, 0], ["Pd", "1c", "1/3", "2/3", 0], ["Pd", "3k", 0.7967, 0.2033, 0.5], ["Zn", "3j", 0.537, 0.463, 0], ["Zn", "3k", 0.2051, 0.7949, 0.5]], "relaxed_in": "r²SCAN", "starting_structure": "a calculated one from the Alexandria database"}, "ground_state": {"method": "r²SCAN", "program": "our DFT code", "energy_above_hull_meV_per_atom": 97, "magnetic_order": "none"}, "notes_on_the_results": {"notes": ["In 10²¹ V/m², Vzz comes out as −0.35 (asymmetry 0.00) at Pd1. That isn't given as a value, since it changes much with the k-points.", "At Zn1, a coarser mesh of k-points changes the gradient by 6%.", "The gradient at Pd2 is what is left of large parts that cancel. In our repeats of gradients over 0.3 × 10²¹ V/m² that passed our other checks, our DFT code's and VASP's sizes differed by over a quarter at 3 of 36 sites of Pd and 12 of 55 of Pt.", "At Sr and Pd2, a coarser mesh of k-points may change the gradient by up to a quarter, or by 0.04 × 10²¹ V/m² where it is small.", "Where the asymmetry is near 1, Vzz's sign and axis say little."]}, "run_times": {"this_property": ["Our DFT code, r²SCAN single point with electric field gradients (11 atoms, 1,296 k-points): 17 s on 16 vCPUs (AMD EPYC).", "Our DFT code, r²SCAN single point with electric field gradients (11 atoms, 588 k-points): 41 s on 4 vCPUs (AMD EPYC).", "Together these used 7.3 vCPU-minutes."]}}